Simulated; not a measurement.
{"series": "The Si vacancy on Ta2Si (CuAl2 type)", "what_changes": "the face", "about": "These values are gathered from the members' own records, and the series may have further members that aren't given here. A pair of members is compared in the methods that have both. The methods disagree on it if two put it in opposite orders, each by more than any stated margin, and it's otherwise too close to tell if one is within that margin. Signs are counted likewise. A percentage is null where the mean size is within the margin. Agreement between methods doesn't show that they're right.", "quantities": [{"quantity": "its migration barrier in the easiest direction, in eV", "methods_and_checks": ["Plane-wave DFT, on the structures of each member's meta-GGA, which began from a learned potential's search. PBEsol and RPBE are single points. A migration barrier is the highest saddle of the lowest route found on which the defect advances without end, over the lowest form that has the same atoms, which needn't lie on that route. The faces are bare and relaxed, and are ideal cuts unless a note says otherwise. A plane's energy here is the mean of an ideal cut's two sides, so a single face of another plane can be lower. This method missed its lab check. The main method differed from 11 measured barriers of a metal's own adatom, on faces of Al, Cu, Ir, Rh and W, by 22% on average (9 too high), and gave no value for 1 more. Our limit for passing is 20%. Vacancies, formation energies and compounds' faces are unchecked."], "members": [{"member": "(110)", "note": "Its cell has 60 sites. In r²SCAN the Si vacancy on (110) rests at 0 K as Ta vacancy and Ta on Si's site, which is 0.10 eV lower, and its barrier counts from there. From the route's own lowest form its barrier is 0.73 eV in r²SCAN. In r²SCAN the Si adatom on (110) forms for under 0.15 eV, so in equilibrium this face wouldn't stay as it was cut. In r²SCAN the Ta vacancy on (110) forms for under 0.15 eV, so in equilibrium this face wouldn't stay as it was cut.", "r²SCAN": 0.83, "PBEsol": 0.81, "RPBE": 0.78}, {"member": "(211)", "note": "Its cell has 72 sites. In r²SCAN the Si vacancy on (211) rests at 0 K as Ta vacancy and Ta on Si's site, which is 0.53 eV lower, and its barrier counts from there. From the route's own lowest form its barrier is 2.10 eV in r²SCAN. Some of its structures, but not all, have moments on the slab's held underside, and their magnetism lowers them by up to 0.01 eV in r²SCAN. So that much of its energies' differences may not be the defect's own. We chose this cut among ideal ones. In r²SCAN the Si adatom on (211) forms for under 0.15 eV, so in equilibrium this face wouldn't stay as it was cut. In r²SCAN the Ta vacancy on (211) forms for under 0.15 eV, so in equilibrium this face wouldn't stay as it was cut.", "r²SCAN": 2.63, "PBEsol": 2.64, "RPBE": 2.39}, {"member": "(211), in a rearranged cut", "note": "Its cell has 75 sites. Its face's top atoms have shifted, to a form that DFT puts under the ideal cut. In r²SCAN the Si adatom on (211) forms for under 0.15 eV, so in equilibrium this face wouldn't stay in this form.", "r²SCAN": 1.43, "PBEsol": 1.32, "RPBE": 1.27}], "agreement": {"margin": 0.05, "all methods": {"on_each_member's_sign": {"agree": 3, "disagree": 0}, "on_each_pair's_order": {"agree": 3, "disagree": 0}}, "PBEsol against r²SCAN": {"on_each_member's_sign": {"agree": 3, "disagree": 0}, "on_each_pair's_order": {"agree": 3, "disagree": 0}, "mean_difference": -0.04, "mean_absolute_difference_as_percent_of_the_mean_size": 2.9, "mean_absolute_difference_in_changes_between_members_as_percent_of_their_mean_size": 6.7}, "RPBE against r²SCAN": {"on_each_member's_sign": {"agree": 3, "disagree": 0}, "on_each_pair's_order": {"agree": 3, "disagree": 0}, "mean_difference": -0.15, "mean_absolute_difference_as_percent_of_the_mean_size": 9.2, "mean_absolute_difference_in_changes_between_members_as_percent_of_their_mean_size": 10.6}}}, {"quantity": "its activation energy in the easiest direction, with its effective formation from the bulk at the exact composition, in eV", "methods_and_checks": ["Plane-wave DFT, on the structures of each member's meta-GGA, which began from a learned potential's search. PBEsol and RPBE are single points. A migration barrier is the highest saddle of the lowest route found on which the defect advances without end, over the lowest form that has the same atoms, which needn't lie on that route. The faces are bare and relaxed, and are ideal cuts unless a note says otherwise. A plane's energy here is the mean of an ideal cut's two sides, so a single face of another plane can be lower. This method missed its lab check. The main method differed from 11 measured barriers of a metal's own adatom, on faces of Al, Cu, Ir, Rh and W, by 22% on average (9 too high), and gave no value for 1 more. Our limit for passing is 20%. Vacancies, formation energies and compounds' faces are unchecked."], "members": [{"member": "(110)", "note": "Its cell has 60 sites. In r²SCAN the Si vacancy on (110) rests at 0 K as Ta vacancy and Ta on Si's site, which is 0.10 eV lower, and its barrier counts from there. From the route's own lowest form its barrier is 0.73 eV in r²SCAN. In r²SCAN the Si adatom on (110) forms for under 0.15 eV, so in equilibrium this face wouldn't stay as it was cut. In r²SCAN the Ta vacancy on (110) forms for under 0.15 eV, so in equilibrium this face wouldn't stay as it was cut.", "r²SCAN": 2.27, "PBEsol": 2.14, "RPBE": 2.11}, {"member": "(211)", "note": "Its cell has 72 sites. In r²SCAN the Si vacancy on (211) rests at 0 K as Ta vacancy and Ta on Si's site, which is 0.53 eV lower, and its barrier counts from there. From the route's own lowest form its barrier is 2.10 eV in r²SCAN. Some of its structures, but not all, have moments on the slab's held underside, and their magnetism lowers them by up to 0.01 eV in r²SCAN. So that much of its energies' differences may not be the defect's own. We chose this cut among ideal ones. In r²SCAN the Si adatom on (211) forms for under 0.15 eV, so in equilibrium this face wouldn't stay as it was cut. In r²SCAN the Ta vacancy on (211) forms for under 0.15 eV, so in equilibrium this face wouldn't stay as it was cut.", "r²SCAN": 3.86, "PBEsol": 3.77, "RPBE": 3.57}, {"member": "(211), in a rearranged cut", "note": "Its cell has 75 sites. Its face's top atoms have shifted, to a form that DFT puts under the ideal cut. In r²SCAN the Si adatom on (211) forms for under 0.15 eV, so in equilibrium this face wouldn't stay in this form.", "r²SCAN": 1.76, "PBEsol": 1.5, "RPBE": 1.61}], "agreement": {"margin": 0.05, "all methods": {"on_each_member's_sign": {"agree": 3, "disagree": 0}, "on_each_pair's_order": {"agree": 3, "disagree": 0}}, "PBEsol against r²SCAN": {"on_each_member's_sign": {"agree": 3, "disagree": 0}, "on_each_pair's_order": {"agree": 3, "disagree": 0}, "mean_difference": -0.16, "mean_absolute_difference_as_percent_of_the_mean_size": 6.1, "mean_absolute_difference_in_changes_between_members_as_percent_of_their_mean_size": 8.1}, "RPBE against r²SCAN": {"on_each_member's_sign": {"agree": 3, "disagree": 0}, "on_each_pair's_order": {"agree": 3, "disagree": 0}, "mean_difference": -0.2, "mean_absolute_difference_as_percent_of_the_mean_size": 7.6, "mean_absolute_difference_in_changes_between_members_as_percent_of_their_mean_size": 6.7}}}]}